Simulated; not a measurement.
{"formula": "Dy2O3", "space_group": "Ia-3", "property": "a calculation that gave no result", "of": {"calculation": "a search for hops in a learned potential", "settings": {"ion": "O", "by": "interstitial"}}, "method": {"name": "a search for hops in a learned potential, for the crystal as relaxed in r²SCAN", "program": "UPET 0.3.1, and our DFT code"}, "notes": ["The remaining notes are on the crystal's structure and ground state.", "Dy is calculated as trivalent, with its 4f electrons held in the core, so their moment and levels are left out. Its PAW file is pslibrary's, regenerated with an added f projector that was set by agreement with VASP.", "The gap in r²SCAN is usually too narrow, but the 4f levels that are left out, above all Pr's and Tb's, can really lie inside a wide gap, and make the real one narrower still."], "caution": "The crystal's structure or ground state is in some doubt; see the notes after the results.", "structure": {"cell": {"a": 10.598}, "sites": [["Dy", "8a", 0, 0, 0], ["Dy", "24d", 0.2825, 0, 0.25], ["O", "48e", 0.0986, 0.141, 0.6295]], "relaxed_in": "r²SCAN", "starting_structure": "a calculated one from the Materials Project"}, "ground_state": {"method": "r²SCAN", "program": "our DFT code", "energy_above_hull_meV_per_atom": 0, "magnetic_order_without_4f_moments": "none"}, "notes_on_the_results": {"notes": ["No barrier is given for interstitial O, since the search in the learned potential failed to reach the saddle of a hop that may decide the barrier. So DFT had no sound path to calculate. The search ran in the learned potential PET-OMat, in a supercell of 80 atoms that repeats every 10.6 Å, with the crystal's lattice held. The interstitial and its saddles were then relaxed again in a cell of 320 atoms (18.4 Å), whose energies are given. The potential has no notion of charge. The interstitial can rest in several forms. Form A is at (0.14, 0.14, 0.14), with 4 Dy at 2.26 Å and 6 O at 2.58 to 2.65 Å. Form B, which is 1.67 eV higher, is at (0.67, 0.02, 0.09), with 3 Dy at 2.21 to 2.46 Å and 1 O at 1.49 Å. Form C, which is 1.75 eV higher, is at (0.25, 0.17, 0.16), with 2 Dy at 2.20 Å and 1 O at 1.51 Å. Energies are counted from the interstitial's lowest form. The interstitial's lowest hops are one from form B to form C, in which 2 atoms move together, by 1.41 and 1.09 Å, with its saddle at 0.46 eV in the smaller cell; one from form C to form C, of 2.25 Å along ⟨211⟩, at 0.91 eV in the smaller cell; one from form C to form C, of 2.57 Å, at 0.91 eV in the smaller cell; one from form A to form C, of 1.24 Å, at 1.75 eV in the smaller cell; one from form A to form A, of 3.76 Å, at 2.19 eV (0.86 in the smaller cell). A saddle that is given only for the smaller cell couldn't be followed into the larger. Of 61 candidate hops, 9 were followed to a saddle, and 4 of those proved to be several hops in a row. As the potential relaxes them, without DFT, the hops that it followed to a saddle cross the crystal in all three directions at 2.19 eV, which is at best an upper limit. That figure doesn't count as a value. Halfway along, and roughly relaxed by the potential in the smaller cell, one hop whose saddle wasn't reached lies at 0.97 eV. The search broke down there, so that is no result. Its band had its highest image at 9.70 eV when given up, which is no result either. Every barrier, place, length and energy here, but the perfect crystal's, comes from structures that the learned potential relaxed and DFT didn't. Fixed settings of the search for hops, unless a run says otherwise: BFGS relaxes the defect's forms to 0.015 eV/Å or for 150 steps, whichever comes first. A band starts with 5 to 9 images between its ends, and has springs of 1 eV/Å² and the improved tangent. FIRE moves it to 0.3 eV/Å or for 25 steps, and then, with its top image climbing and looser limits for the others, to 0.04 eV/Å or for 80 steps. A band that passes a resting place is split there. A top image that hasn't settled is then moved on its own, by BFGS. A hop is given up if its ends relax to other places, if over 0.12 eV/Å is left on its top image, or if an atom jumps over 2.2 Å between images. In a larger cell BFGS relaxes each form and saddle to 0.01 eV/Å or for 110 steps, with a saddle kept from moving along its band. Any band still running 120 minutes into the search is stopped, and so is any relaxation at 180 minutes. Within one search, any second potential only recalculates the energies, with no atom moved, and its figures aren't given here.", "The remaining notes are on the crystal's structure and ground state.", "Only estimates put some other structures of this formula higher, so one may still be lower. They rest partly on a stored DFT result in VASP's r²SCAN+rVV10, shifted by a fit to the scale of our DFT code's r²SCAN, and partly on a structure that a learned potential relaxed, and DFT didn't."]}, "run_times": {"this_calculation": ["The learned potential PET-OMat, relaxations and nudged elastic bands for an interstitial's hops (81 atoms, at least 9 paths, minima and saddles relaxed again with 321 atoms): 83 min on 16 vCPUs (AMD EPYC)."]}}